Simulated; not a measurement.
{"formula": "CaSi7N10", "space_group": "Pc", "property": "band gap", "method": {"name": "HSE06, without phonons or spin–orbit coupling, but for the values that name the coupling", "program": "dft"}, "notes": ["Coordinates of k are in the reciprocal axes of the conventional cell."], "values": {"band_gap_eV": 5.1, "gap_type": "indirect", "valence_top_at": "zone-boundary point k = (0.5, 0, 0)", "conduction_bottom_at": "Γ", "least_direct_gap_eV": 5.22, "least_direct_gap_at": "Γ", "band_gap_with_spin_orbit_eV": 5.1}, "structure": {"cell": {"a": 6.811, "b": 6.754, "c": 9.602, "beta": 105.55}, "sites": [["Ca", "2a", -0.0026, 0.0087, -0.0032], ["Si", "2a", 0.0594, 0.3735, 0.3113], ["Si", "2a", 0.246, 0.369, 0.63], ["Si", "2a", 0.3701, 0.0238, 0.2949], ["Si", "2a", 0.4254, 0.371, 0.9337], ["Si", "2a", 0.5564, 0.0251, 0.6047], ["Si", "2a", 0.6133, 0.3791, 0.238], ["Si", "2a", 0.7995, 0.3963, 0.5471], ["N", "2a", 0.0244, 0.3765, 0.4896], ["N", "2a", 0.1563, 0.1502, 0.288], ["N", "2a", 0.2079, 0.4214, 0.7975], ["N", "2a", 0.3408, 0.1339, 0.6449], ["N", "2a", 0.413, 0.4613, 0.098], ["N", "2a", 0.4565, 0.1182, 0.95], ["N", "2a", 0.5868, 0.1298, 0.2555], ["N", "2a", 0.6231, 0.4979, 0.397], ["N", "2a", 0.7522, 0.1641, 0.5928], ["N", "2a", 0.8312, 0.4229, 0.1831]], "relaxed_in": "r²SCAN", "starting_structure": "a calculated one from the Materials Project"}, "ground_state": {"method": "r²SCAN", "program": "dft", "energy_above_hull_meV_per_atom": 54, "band_gap_eV": 4.3, "magnetic_order": "none"}, "notes_on_the_results": {"notes": ["Spin–orbit coupling doesn't change the gap in r²SCAN on this structure, and so is taken not to change HSE06's."], "on_the_method": {"known_error": "In our tests on crystals other than halides to which it gave 4 to 6 eV, HSE06 missed 14 measured band gaps by 0.4 eV on average, nearly always too narrow, and 28 edges of absorption by as much, either way."}}, "run_times": {"this_property": ["HSE06 single point with band energies (36 atoms, 12 k-points, bands at 6 k-points): 44 s on 16 vCPUs (AMD EPYC).", "r²SCAN+SOC single point with band energies (36 atoms, 24 k-points, with a search for the band edges over many further k-points): 2.9 min on 16 vCPUs (AMD EPYC).", "Together these used 58 vCPU-minutes.", "Of these, the runs added for a study of the band edges with spin–orbit coupling (methods run: r²SCAN+SOC) used 46 vCPU-minutes.", "A calculation may also rest on runs that weren't added for it."]}}